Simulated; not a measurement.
{"formula": "C12H24Cl2N4NiO18Sr2", "space_group": "P-1", "property": "relaxed structure and formation energy", "method": {"name": "r²SCAN+U+rVV10 (U = 2.4 eV on Ni)", "program": "dft", "known_error": "On molecular and organic crystals with hydrogen in our tests, none with a Hubbard U, it put 14 formation energies 0.1 eV per atom below their measured enthalpies, and made volumes 5% too small, on average. Its competing phases and elements may have used any of our builds. Put on one zero, their energies agreed within 0.13 meV per atom in nine of ten, but about one magnetic run in fifty ended in another state."}, "notes": ["The hull is built from a list of measured and predicted phases of these elements, in the same method. Most of those were relaxed by a learned potential and then loosely by DFT, which in a few left the potential's cell as it was.", "The energies of the metals with a U, and of O₂, F₂ and Cl₂, each have a shift that is fitted to measured formation enthalpies.", "The formation energy leaves out zero-point energy, which matters with so much hydrogen.", "An organic compound can lie far above the hull and still keep, since its bonds change only over high barriers.", "The groups are judged by their atoms' distances, and leave out bonds to metals.", "A label such as C1 counts that element's sites, in the structure's order.", "Our list of phases has no other structure of this formula, so none was compared.", "In our tests on oxides of divalent Mn or Ni, the gap in r²SCAN with a U was mostly too narrow, by up to 1.8 eV.", "r²SCAN+U+rVV10 can choose the wrong magnetic order, or give one to a crystal that really has none."], "caution": "Some of these results are doubtful; see the notes after them.", "values": {"formation_energy_eV_per_atom": -0.993, "energy_above_hull_meV_per_atom": 127, "band_gap_eV": 2.64, "gap_is_direct": true, "least_direct_gap_eV": 2.64, "density_g_per_cm3": 2.13, "volume_Å3_per_atom": 10.1, "magnetic_order": "ferromagnetic", "kind_of_order_is_decided_in_this_method": false, "net_moment_μB_per_formula_unit": 2.0, "covalent_groups_of_non_metals_per_formula_unit": {"C6H2N2O4": 2, "H2O": 10}, "dimensions_of_bonding": 2, "is_polar": false, "nearest_neighbours_Å": {"O–H": 0.97, "C–H": 1.08, "C–O": 1.24, "C–N": 1.33, "Ni–N": 2.04, "H–Cl": 2.06, "Sr–O": 2.58}, "neighbours": {"Sr": "9 O at 2.58 to 2.79 Å", "Ni": "2 N at 2.04 Å and 4 O (2 at 2.06 and 2 at 2.08 Å) [NiN₂O₄ octahedron, angles 81 to 99°]", "C1 and C3": "2 O at 1.24 to 1.28 Å (125 to 126° apart) and 1 C at 1.51 Å", "C2 and C4": "1 N at 1.33 to 1.34 Å and 2 C at 1.39 to 1.51 Å", "C5 and C6": "1 H at 1.08 Å, 1 N at 1.33 Å and 1 C at 1.39 Å (N–C–C 120 to 121°)", "O1 and O6": "1 C at 1.24 to 1.26 Å and 1 Sr at 2.60 to 2.67 Å", "O2": "2 H at 0.98 Å (106° apart) and 1 Ni at 2.08 Å", "O3": "2 H at 0.97 and 0.99 Å (105° apart) and 2 Sr at 2.62 and 2.71 Å (Sr–O–Sr 108°)", "O4": "1 C at 1.28 Å and 1 Ni at 2.06 Å (C–O–Ni 115°)", "O5, O7 and O9": "2 H at 0.97 to 0.99 Å (103 to 110° apart) and 1 Sr at 2.61 to 2.65 Å", "O8": "1 C at 1.25 Å and 2 Sr at 2.58 and 2.79 Å", "N1": "2 C at 1.33 and 1.34 Å (119° apart) and 1 Ni at 2.04 Å", "N2": "2 C at 1.33 Å (118° apart)", "H1 and H3": "1 O at 0.98 Å, facing 1 Cl at 2.06 to 2.15 Å (O–H···Cl 171 to 173°)", "H2": "1 O at 0.97 Å, facing 1 O at 2.24 Å (O–H···O 150°)", "H4, H7 and H12": "1 O at 0.97 Å, facing 1 Cl at 2.27 to 2.34 Å (O–H···Cl 153 to 163°)", "H5 and H9": "1 O at 0.99 Å, facing 1 O at 1.62 to 1.73 Å (O–H···O 175 to 177°)", "H6": "1 O at 0.99 Å, facing 1 N at 1.79 Å (O–H···N 170°)", "H8 and H11": "1 C at 1.08 Å", "H10": "1 O at 0.98 Å, facing 1 O at 1.84 Å (O–H···O 162°)", "Cl": "1 H at 2.06 Å"}, "shortest_distances_of_other_pairs_Å": {"Sr–C": 3.07}, "lowest_mixture_of_other_formulas": [{"formula": "NH4HCO3", "space_group": "Pccn", "share_of_atoms": 0.318, "formation_energy_eV_per_atom": -0.981, "structure_is_from": "the Materials Project"}, {"formula": "NH4Cl", "space_group": "P-43m", "share_of_atoms": 0.191, "formation_energy_eV_per_atom": -0.687, "structure_is_from": "the Materials Project"}, {"formula": "SrCO3", "space_group": "Pnma", "share_of_atoms": 0.159, "formation_energy_eV_per_atom": -2.544, "structure_is_from": "the Materials Project"}, {"formula": "H2O", "space_group": "R-3", "share_of_atoms": 0.143, "formation_energy_eV_per_atom": -1.085, "structure_is_from": "the Materials Project"}, {"formula": "C", "share_of_atoms": 0.111}, {"formula": "NiCO3", "space_group": "R-3c", "share_of_atoms": 0.079, "formation_energy_eV_per_atom": -1.495, "structure_is_from": "the Materials Project"}], "energy_above_that_mixture_meV_per_atom": 127}, "structure": {"cell": {"a": 6.395, "b": 7.337, "c": 13.79, "alpha": 96.85, "beta": 95.94, "gamma": 94.73}, "sites": [["Sr", "2i", 0.2699, 0.1514, 0.5903], ["Ni", "1a", 0, 0, 0], ["C", "2i", 0.0044, 0.0102, 0.2071], ["C", "2i", 0.2161, 0.1014, 0.1917], ["C", "2i", 0.344, 0.1746, 0.3756], ["C", "2i", 0.3641, 0.1858, 0.2686], ["C", "2i", 0.4315, 0.1979, 0.0804], ["C", "2i", 0.4282, 0.7101, 0.8423], ["O", "2i", 0.0325, 0.0036, 0.7075], ["O", "2i", 0.1048, 0.7384, 0.9939], ["O", "2i", 0.11, 0.82, 0.5105], ["O", "2i", 0.1223, 0.0421, 0.8709], ["O", "2i", 0.1488, 0.4867, 0.6305], ["O", "2i", 0.2776, 0.3084, 0.4252], ["O", "2i", 0.3689, 0.6482, 0.3931], ["O", "2i", 0.4063, 0.0359, 0.4093], ["O", "2i", 0.4247, 0.2229, 0.775], ["N", "2i", 0.2538, 0.1073, 0.0985], ["N", "2i", 0.4613, 0.7176, 0.7493], ["H", "2i", 0.0243, 0.649, 0.9421], ["H", "2i", 0.0683, 0.7239, 0.5495], ["H", "2i", 0.0947, 0.6852, 0.0557], ["H", "2i", 0.0476, 0.4838, 0.6784], ["H", "2i", 0.2094, 0.7648, 0.468], ["H", "2i", 0.2683, 0.5703, 0.6664], ["H", "2i", 0.3012, 0.6518, 0.327], ["H", "2i", 0.2877, 0.6278, 0.8551], ["H", "2i", 0.338, 0.518, 0.4045], ["H", "2i", 0.3353, 0.1739, 0.8209], ["H", "2i", 0.4599, 0.1991, 0.0044], ["H", "2i", 0.4512, 0.7059, 0.189], ["Cl", "2i", 0.1141, 0.5505, 0.179]], "relaxed_in": "r²SCAN+U+rVV10 (U = 2.4 eV on Ni)", "before_relaxation": {"source": "a measured one from the Crystallography Open Database", "space_group": "P-1", "cell": {"a": 6.613, "b": 7.651, "c": 13.778, "alpha": 96.31, "beta": 95.19, "gamma": 97.79}, "sites": [["Sr", "2i", 0.2882, 0.1411, 0.593], ["Ni", "1a", 0, 0, 0], ["C", "2i", 0.005, 0.0118, 0.2082], ["C", "2i", 0.216, 0.1037, 0.1921], ["C", "2i", 0.3498, 0.1773, 0.3763], ["C", "2i", 0.3632, 0.186, 0.2674], ["C", "2i", 0.4274, 0.1972, 0.0789], ["C", "2i", 0.4302, 0.7153, 0.8448], ["O", "2i", 0.0304, 0.0059, 0.7069], ["O", "2i", 0.0939, 0.7504, 0.9944], ["O", "2i", 0.0996, 0.8326, 0.5077], ["O", "2i", 0.1173, 0.0407, 0.8697], ["O", "2i", 0.1654, 0.4455, 0.6432], ["O", "2i", 0.2783, 0.2996, 0.425], ["O", "2i", 0.3569, 0.6449, 0.3935], ["O", "2i", 0.4163, 0.0502, 0.4109], ["O", "2i", 0.4442, 0.1964, 0.7766], ["N", "2i", 0.251, 0.1098, 0.0978], ["N", "2i", 0.4608, 0.7203, 0.7512], ["H", "2i", 0.039, 0.673, 0.95], ["H", "2i", 0.064, 0.771, 0.55], ["H", "2i", 0.093, 0.696, 0.043], ["H", "2i", 0.102, 0.445, 0.691], ["H", "2i", 0.165, 0.763, 0.48], ["H", "2i", 0.236, 0.543, 0.656], ["H", "2i", 0.301, 0.635, 0.3374], ["H", "2i", 0.3096, 0.6513, 0.8599], ["H", "2i", 0.328, 0.543, 0.406], ["H", "2i", 0.373, 0.157, 0.817], ["H", "2i", 0.4561, 0.2, 0.0142], ["H", "2i", 0.46, 0.729, 0.197], ["Cl", "2i", 0.1214, 0.5449, 0.1743]]}}, "measured": ["Measured at an unlisted temperature: a = 6.613 Å, b = 7.651 Å, c = 13.778 Å, α = 96.31°, β = 95.19° and γ = 97.79° (Zhang et al., CrystEngComm, 2015; COD 7219878). The relaxed volume is 6.8% smaller. In the measured cell, the relaxed fractional coordinates put the farthest atom 0.53 Å from its measured place."], "notes_on_the_results": {"notes": ["DFT reaches this structure both by itself and after a learned potential has taken the relaxation's first steps. No distortion of lower symmetry was looked for, except any that an order of spins or orbitals brings, so the crystal may be unstable against one.", "The lowest orders that were compared lie within 1 meV per magnetic atom of each other, so in this method the crystal would order only below about 10 K, if at all, unless other pairs of spins couple more strongly.", "Its volume ends 7% smaller than in the measured structure from which it began. The calculation leaves out thermal and zero-point expansion.", "Through its 9 O, Sr shares edges with 2 Sr. Through its 4 O and 2 N, Ni shares no corner. That count leaves out C and Cl.", "The strongest bonds, judged by their lengths, form layers and single Cl atoms, and the shortest contact between those is O–H at 1.62 Å. That joins two of one kind of part, and not parts of different kinds. Between atoms other than H it is O–O at 2.61 Å.", "The formation energy is relative to fcc Sr (ferromagnetic in r²SCAN+rVV10, unlike the real metal; the moments lower that metal by about 8 meV per Sr atom), Ni's fitted energy, graphite, O₂'s fitted energy, N₂ molecules, H₂ molecules and Cl₂'s fitted energy.", "The magnetic order is undecided, since the lowest states are too close to rank with confidence.", "Occupations of the d shells' natural orbitals, out of 1 for each spin, with U = 2.4 eV on Ni: Ni, majority 1.00 × 3, 0.99 × 2 and minority 1.00, 0.99, 0.98, 0.17, 0.13.", "The band gap is direct, at the zone-boundary point k = (0, 0.5, −0.5). Both edges of the gap belong to the majority spin. The conduction bands are as low at the zone-boundary point k = (0, 0.5, 0), to within 0.01 eV. Here k is in the reciprocal axes of the conventional cell."]}, "run_times": {"relaxation_and_ground_state": ["The learned potential PET-OMat, first guess at the structure, which DFT may not use (63 atoms): 16 s on 4 vCPUs (Intel Xeon).", "r²SCAN+U+rVV10 single point, 17 runs: from 9 s to 39 s (both of those: 63 atoms, 18 k-points, spin-polarised, light settings) on 16 vCPUs, summing to 5.0 min.", "r²SCAN+U+rVV10 relaxation, 6 runs (spin-polarised): from 14 s (63 atoms, 12 k-points, 2 steps) to 3.1 min (126 atoms, 36 k-points, 2 steps) on 16 vCPUs, summing to 9.5 min.", "r²SCAN+U+rVV10 single point with band energies, 2 runs (63 atoms, 72 k-points, spin-polarised): 87 s (bands at 84 k-points) and 3.0 min (bands at 45 k-points) on 16 vCPUs.", "Together these used 5.1 vCPU-hours."]}}